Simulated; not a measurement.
{"film": "amorphous InGaZnO₄", "defect": "one H in an oxygen vacancy", "method": "Plane-wave PAW DFT in VASP 6.6.1, with the potentials In_d, Ga_d_GW, Zn, O and H, at 450 eV, in a periodic amorphous cell of about 72 metal atoms, made self-consistent at the one k-point (¼, ¼, ¼). Each run begins with a rough one in PBEsol, which in a charged cell gives a BRMIX warning, as it starts from neutral atoms. Every run is a single point at a structure that r²SCAN relaxed in our DFT code, in a cell that a learned potential had quenched. A defect's structure is a minimum from a search about one site. It needn't be the lowest there, nor its charge the stable one. The cell has one defect for about 100 O, and a uniform background cancels any charge. Its O are matched to the perfect film's by the least movement, which also names any vacant site, and a distance from the defect is from the nearest of that site and its H. r²SCAN and LAK are meta-GGAs, and HSE06 is a screened hybrid. A shift is a core electron's binding energy, as XPS sees it, less its element's mean in the perfect cell. An initial-state shift has no hole, and is that of the depth of r²SCAN's 1s level, for the metals too. A shift with the hole comes from the cost in total energy of taking an electron from one atom's O 1s, In 3d, Ga 2p or Zn 2p shell and out of the cell, while the valence electrons relax, without spin, and the atoms and the other core electrons are held. That cost less the 1s level's depth is set against its mean over eight O, or two atoms of that metal, drawn at random from the perfect cell, and the difference is added to the initial-state shift. A defect's cell is aligned with the perfect one on the levels of the half of the atoms that lie furthest from the defect. The atoms described are any hydroxyl's O, the nearest metal to any H on metal and, where electrons are trapped, the nearby metal or pair of metals whose spheres gain most s electrons in r²SCAN. Beside an H, those must also match the metals that hold the electrons in our DFT code. If that leaves no O or no metal, the most changed one is added, which is that within 4 Å whose 1s level the defect moves most, up or down. In, Ga and Zn count as bonded to O within 2.65, 2.35 and 2.5 Å, and to H within 2.45, 2.2 and 2.25, and H to O within 1.3.", "film's_making": "The film is modelled by 8 cubic, periodic and stoichiometric cells of 168 atoms, with no surface and no hydrogen of their own. A learned potential cooled each from a melt, at 10 K/ps from 1,900 to 700 K, at no pressure. r²SCAN relaxed the cells to zero pressure, though a cube keeps a shear stress of about 1 GPa, and aged them: it put a vacancy (neutral, and +2) or a proton at each O, or a hydride beside each metal atom, relaxed, undid that and relaxed again, and kept any form that was over 0.04 eV lower with no O–O or metal–metal bond. A wider search can still find lower ones. A sputtered or ALD film isn't made so, and its structure may differ.", "known_errors": "An initial-state shift can have the wrong sign beside a defect: in our first 450 or so defects, r²SCAN's hole added 0.4 to 1.0 eV at a hydroxyl, and took 0.3 to 1.0 eV from a metal with trapped electrons, 0.2 ± 0.1 from a hydride's metal and 0.1 ± 0.2 from an O beside a vacancy. Beside a charged defect that was alone, with no free carriers, the shifts would be roughly 0.2 eV higher for each positive charge and lower for each negative one, which can be 100% of them, and that isn't added. The few drawn atoms leave the zero of the shifts with a hole unsure by about 0.04 eV, or 8% of a shift of 0.5 eV. In five defects' cells, a cutoff of 600 eV or four k-points moved r²SCAN's shifts by at most 0.01 eV, or 2% of their mean size. Between gases, such shifts were within about 5% of those of PySCF with all electrons, though each metal had only two or three gases. No larger cell was tried, and no second code has repeated a film.", "lab_check": "Against hydroxyls' measured O 1s shifts in eight crystalline hydroxides and oxyhydroxides, r²SCAN's were 14% (0.16 eV) off on average, mostly too small, which passes our bar of 25%. LAK's and HSE06's were 12% off. In amorphous InGaZnO₄, ZnGa₂O₄ and ZnAl₂O₄, seven separations of O 1s from a metal's line, less the same in that metal's own oxide, were 92% (0.23 eV) off in r²SCAN, which misses that bar, though the sources themselves scatter by 0.1 to 0.3 eV. The shifts of metal–metal bonds in GaSe and InSe had the right sign and were 33% too small, but are too few for a test. No shift at a vacancy or a hydride was checked.", "series": "XPS shifts: single H atoms in oxygen vacancies in amorphous InGaZnO₄", "cell": {"name": "cell 4, site 162", "atoms_with_no_defect": "In24 Ga24 Zn24 O96", "side_Å": 12.96, "film's_density_g/cm³": 5.84}, "charge": "−1", "hydrogen_is": "H on metal", "metals_about_the_vacant_site_in_the_perfect_film": "InGaZn", "atoms_within_4_Å_of_the_defect_or_described_below,_by_their_numbers_in_this_cell,_xyz_in_Å": "the vacant site: -0.40 1.90 -1.80; H 167: 0.00 0.00 0.00; In 5: -1.54 2.81 -2.21; Ga 26: -0.87 0.47 -1.29; Zn 56: 0.64 -1.55 0.50; O 112: 2.03 0.87 -0.14; O 148: -1.32 -1.41 1.54; O 79: -2.55 0.11 -0.38; Ga 27: 1.94 2.56 -0.92; O 95: 2.22 1.60 -2.54; O 128: 1.74 -1.70 -1.30; O 86: -0.99 -1.06 -2.39; O 114: 1.21 4.19 -1.54; In 6: 0.57 1.66 2.20; O 163: -1.59 4.11 -0.29; O 157: -1.53 1.64 1.96; Ga 41: -2.61 0.12 1.56; O 75: -2.23 2.15 -4.30; O 126: -1.00 4.48 -3.44; O 159: 0.98 3.20 0.76; Ga 28: 2.66 -0.08 -1.79; O 78: 2.30 -1.44 1.76; O 98: -0.22 -3.31 -0.06; O 73: -3.62 2.87 -1.56; Ga 39: 0.17 4.89 0.00; O 119: 0.39 0.00 3.54; Zn 58: -2.77 -1.41 -1.76; In 11: -0.06 -2.91 -2.27; In 12: 3.62 0.19 1.07; Zn 62: 2.38 1.86 -4.41; In 20: 0.98 5.08 -3.39; Ga 31: -1.94 -3.21 1.06; O 74: 2.73 1.72 2.35", "about_this_form": ["This form is a minimum in r²SCAN, but not in HSE06. Relaxing it in HSE06 in our DFT code led to another structure, with a move of 0.7 Å. All values here, HSE06's included, are at r²SCAN's structure.", "A wider search in r²SCAN has since found a lower form at this site and charge.", "Its H is bonded as at charge +1, and metals nearby trap the two further electrons. Except in Ga-rich films with no In, such forms nearly always lie over their site's form at +1 in HSE06, even with the Fermi level at the conduction edge."], "atoms": [{"line": "O 1s of atom 112", "is": "the most changed O within 4 Å", "neighbours_(and_how_many_O_each_metal_has)": "Ga at 1.86 Å (5 O), Ga at 2.01 Å (5 O), In at 2.11 Å (5 O); H at 2.21 Å", "from_the_defect_Å": 2.21, "in_the_perfect_film": "Ga at 1.86 Å (4 O), Zn at 1.97 Å (5 O), In at 2.21 Å (6 O)", "moved_from_there_Å": 1.52, "initial-state_shift_in_r²SCAN_eV": -0.88, "of_which_the_change_from_the_perfect_film_eV": -0.88, "shift_with_the_hole_eV": {"r²SCAN": -0.91, "LAK": -0.95, "HSE06": -0.93}}, {"line": "Ga 2p of atom 26", "is": "a metal with a share of the trapped electrons", "neighbours": "O at 1.89 and 1.95 Å; H at 1.62 Å; nearest metal In at 2.61 Å", "from_the_defect_Å": 1.59, "in_the_perfect_film": "O at 1.81, 1.85, 1.86 and 1.87 Å; nearest metal Zn at 2.71 Å", "moved_from_there_Å": 0.37, "s_electrons_gained_in_r²SCAN": 0.14, "initial-state_shift_in_r²SCAN_eV": 0.05, "of_which_the_change_from_the_perfect_film_eV": 0.22, "shift_with_the_hole_eV": {"r²SCAN": -0.56, "LAK": -0.62, "HSE06": -0.58}}, {"line": "In 3d of atom 5", "is": "a metal with a share of the trapped electrons", "neighbours": "O at 2.14, 2.18, 2.30 and 2.32 Å; nearest metal Ga at 2.61 Å", "from_the_defect_Å": 1.52, "in_the_perfect_film": "O at 2.06, 2.10, 2.11, 2.19 and 2.21 Å; nearest metal Ga at 3.01 Å", "moved_from_there_Å": 0.56, "s_electrons_gained_in_r²SCAN": 0.12, "initial-state_shift_in_r²SCAN_eV": -0.04, "of_which_the_change_from_the_perfect_film_eV": 0.19, "shift_with_the_hole_eV": {"r²SCAN": -0.48, "LAK": -0.45, "HSE06": -0.53}}], "other_atoms_within_4_Å": {"columns": "the atom (and its neighbours), its distance from the defect in Å, its initial-state shift in r²SCAN, and the change in that from the perfect film, in eV", "rows": ["Zn 56 (4 O and 1 H, was 5 O) 1.75 0.39 0.27", "O 148 (InGa2Zn) 2.47 -0.17 0.04", "O 79 (InGa2Zn) 2.58 -0.28 -0.21", "Ga 27 (5 O, was 4 O) 2.59 -0.09 -0.17", "O 95 (Ga2Zn) 2.73 -0.38 -0.66", "O 128 (InGa2Zn) 2.75 0.08 -0.15", "O 86 (InGaZn) 2.80 -0.45 -0.17", "O 114 (InGa2) 2.81 -0.18 -0.07", "In 6 (5 O, was 6 O) 2.81 0.36 0.32", "O 163 (In2Ga2, was In2Ga) 2.93 -0.62 0.03", "O 157 (In2Ga) 2.98 0.01 0.07", "Ga 41 (5 O) 3.04 -0.04 0.04", "O 75 (In3) 3.11 -0.59 -0.21", "O 126 (In3) 3.11 -0.50 -0.08", "O 159 (InGa2Zn) 3.19 -0.37 -0.32", "Ga 28 (5 O, was 4 O) 3.21 -0.50 -0.58", "O 78 (InGaZn2) 3.23 0.57 -0.18", "O 98 (In2GaZn) 3.32 -0.04 -0.09", "O 73 (In2Ga) 3.38 -0.63 -0.36", "Ga 39 (6 O) 3.54 -0.45 0.00", "O 119 (In3Ga) 3.56 0.22 0.02", "Zn 58 (4 O) 3.57 -0.12 -0.12", "In 11 (6 O) 3.69 -0.14 -0.04", "In 12 (5 O) 3.78 0.27 -0.45", "Zn 62 (4 O) 3.81 -0.39 -0.23", "In 20 (5 O) 3.81 0.10 0.01", "Ga 31 (6 O) 3.90 -0.28 -0.01", "O 74 (In2Zn2) 3.99 0.11 -0.39"]}, "initial-state_shifts_in_r²SCAN_of_the_cell's_95_O": {"mean_change_from_the_perfect_film_of_the_17_within_4_Å_eV": -0.21, "greatest_eV": {"here": 1.09, "at_the_same_sites_in_the_perfect_film": 1.13}, "number_over_+0.8_eV": {"here": 1, "at_the_same_sites_in_the_perfect_film": 1}}, "rough_addition_to_the_shifts_beside_the_defect_if_it_were_alone,_with_no_background_or_free_carriers,_as_a_point_charge_in_the_film's_calculated_static_permittivity_eV": -0.2, "mean_seconds_for_one_hole_on_16_vCPUs,_with_the_last_two_starting_from_r²SCAN's_orbitals": {"the start in PBEsol": 287, "r²SCAN": 463, "LAK": 626, "HSE06": 2649}, "run_times": ["r²SCAN ground state, with core levels and field gradients, in VASP, 2 runs (168 atoms): 1,073 to 1,881 s each on 16 vCPUs (AMD EPYC, Intel Xeon).", "single points with a core hole in r²SCAN, then LAK, then HSE06, in VASP, 3 runs (168 atoms): 2,980 to 5,708 s each on 16 vCPUs (AMD EPYC, Intel Xeon).", "LAK ground state, with core levels and field gradients, in VASP (168 atoms): 862 s on 16 vCPUs (AMD EPYC).", "HSE06 ground state, with core levels and field gradients, in VASP (168 atoms): 2,850 s on 16 vCPUs (AMD EPYC)."]}